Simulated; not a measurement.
{"formula": "LaNi2AsN", "space_group": "Cmcm", "property": "phonon spectrum", "method": {"name": "harmonic phonons by finite displacements in r²SCAN", "program": "The DFT code for the forces and phonopy 4.13 for the interpolation, with our own scripts for the force constants and sums", "known_error": "In our tests on crystals that r²SCAN makes metals without moments, the entropy at 298 K was typically 2% from the measured one and at worst 13% too low (13 crystals), the highest optical frequency at Γ, without any longitudinal shift, typically 4% and at worst 14% (14), and the zone's boundary wasn't tested."}, "notes": ["The force constants are from frozen waves at 14 distinct wavevectors, on a superlattice that is at least 13 Å across.", "The electrons are smeared by 0.15 eV, which weakens any anomaly that comes from the Fermi surface.", "The sums over the modes are given whether or not the crystal survives to each temperature, and leave out anharmonicity, thermal expansion and the electrons' part.", "The k-points can move a metal's low modes far: in our tests a denser mesh raised one by half in one metal, and made a large imaginary one real in another.", "An instability that the Fermi surface causes between the calculated wavevectors could be missed, as could a weak one to a uniform strain.", "The Debye temperature is that of a Debye spectrum with the same mean frequency, and can lie far from the usual one, which rests on the sound waves.", "The dispersion's lines are in the reciprocal axes of the conventional cell, and run from Γ up to the wave that doubles the primitive cell. A point with * is interpolated, which is least sure for the lowest branches, and can make a real mode imaginary.", "Wavevectors q are in the reciprocal axes of the conventional cell. After ≡ comes the shortest equivalent one."], "values": {"has_imaginary_modes": false, "highest_frequency_cm-1": 526, "optical_frequencies_at_gamma_cm-1": [91, 110, 110, 121, 122, 132, 136, 149, 149, 159, 160, 167, 194, 196, 201, 218, 224, 225, 232, 232, 240, 246, 247, 309, 422, 511, 524], "frequencies_at_zone_boundary_cm-1": {"q = (0, 0, 1/2)": [68, 68, 70, 70, 114, 114, 121, 121, 129, 129, 146, 146, 155, 155, 168, 168, 208, 208, 221, 221, 224, 224, 244, 244, 285, 285, 359, 359, 517, 517], "q = (1, 0, 0) ≡ (0, 1, 0)": [73, 80, 82, 87, 104, 121, 122, 126, 134, 138, 138, 151, 155, 157, 158, 183, 205, 213, 215, 217, 219, 226, 229, 236, 241, 247, 314, 422, 517, 526], "q = (1, 0, 1/2) ≡ (0, 1, 1/2)": [92, 92, 95, 95, 107, 107, 109, 109, 147, 147, 150, 150, 162, 162, 180, 180, 184, 184, 215, 215, 222, 222, 245, 245, 284, 284, 357, 357, 522, 522], "q = (1/2, 1/2, 0)": [92, 107, 109, 110, 121, 122, 133, 135, 138, 155, 157, 160, 160, 169, 176, 178, 181, 206, 210, 211, 222, 230, 237, 238, 242, 268, 301, 406, 515, 522], "q = (1/2, 1/2, 1/2)": [100, 100, 118, 118, 124, 124, 132, 132, 144, 144, 151, 151, 168, 168, 181, 181, 202, 202, 205, 205, 234, 234, 240, 240, 292, 292, 333, 333, 520, 520]}, "dispersion_cm-1": {"(ζ, 0, 0)": {"ζ = 0": [0, 0, 0, 91, 110, 110, 121, 122, 132, 136, 149, 149, 159, 160, 167, 194, 196, 201, 218, 224, 225, 232, 232, 240, 246, 247, 309, 422, 511, 524], "ζ = 1/2": [92, 109, 109, 110, 117, 128, 129, 136, 139, 154, 157, 159, 159, 169, 170, 181, 184, 207, 210, 212, 222, 232, 237, 237, 242, 268, 300, 406, 513, 523], "ζ = 1": [73, 80, 82, 87, 104, 121, 122, 126, 134, 138, 138, 151, 155, 157, 158, 183, 205, 213, 215, 217, 219, 226, 229, 236, 241, 247, 314, 422, 517, 526]}, "(0, ζ, 0)": {"ζ = 0": [0, 0, 0, 91, 110, 110, 121, 122, 132, 136, 149, 149, 159, 160, 167, 194, 196, 201, 218, 224, 225, 232, 232, 240, 246, 247, 309, 422, 511, 524], "ζ = 1/2": [44, 45, 78, 95, 103, 110, 117, 124, 132, 137, 146, 153, 154, 159, 166, 187, 200, 206, 218, 219, 226, 226, 232, 237, 245, 247, 311, 422, 517, 521], "ζ = 1": [73, 80, 82, 87, 104, 121, 122, 126, 134, 138, 138, 151, 155, 157, 158, 183, 205, 213, 215, 217, 219, 226, 229, 236, 241, 247, 314, 422, 517, 526]}, "(0, 0, ζ)": {"ζ = 0": [0, 0, 0, 91, 110, 110, 121, 122, 132, 136, 149, 149, 159, 160, 167, 194, 196, 201, 218, 224, 225, 232, 232, 240, 246, 247, 309, 422, 511, 524], "ζ = 1/4*": [36, 39, 65, 87, 96, 114, 121, 121, 126, 138, 152, 154, 156, 162, 167, 171, 198, 211, 220, 222, 225, 226, 240, 245, 260, 283, 303, 407, 513, 522], "ζ = 1/2": [68, 68, 70, 70, 114, 114, 121, 121, 129, 129, 146, 146, 155, 155, 168, 168, 208, 208, 221, 221, 224, 224, 244, 244, 285, 285, 359, 359, 517, 517]}}, "density_of_states": {"bin_width_cm-1": 40, "percent_of_modes": [0, 3, 16, 25, 13, 20, 8, 4, 2, 2, 1, 0, 4, 3]}, "mean_frequency_cm-1": 205, "mean_frequency_by_element_cm-1": {"La": 127, "Ni": 170, "As": 188, "N": 370}, "debye_temperature_of_the_mean_frequency_K": 393, "widest_gap_cm-1": 89, "branch_groups": [{"branches": 28, "range_cm-1": [0, 422], "kinetic_energy_percent": {"Ni": 42, "As": 21, "La": 21, "N": 15}}, {"branches": 2, "range_cm-1": [511, 526], "kinetic_energy_percent": {"N": 94}}], "zero_point_energy_meV_per_atom": 38.1, "vibrational_free_energy_meV_per_atom": {"50 K": 38, "100 K": 35, "200 K": 20, "298 K": -6, "600 K": -127, "1000 K": -345}, "vibrational_entropy_J_per_K_mol_atoms": {"50 K": 2.0, "100 K": 8.6, "200 K": 20.7, "298 K": 29.4, "600 K": 46.0, "1000 K": 58.5}, "isochoric_heat_capacity_J_per_K_mol_atoms": {"50 K": 5.3, "100 K": 13.8, "200 K": 20.5, "298 K": 22.7, "600 K": 24.3, "1000 K": 24.7}, "isochoric_specific_heat_at_298_K_J_per_g_K": 0.328, "mean_on_site_force_constant_N_per_m": {"La": 146, "Ni": 110, "As": 169, "N": 124}, "rms_displacement_along_one_axis_at_298_K_Å": {"La": 0.068, "Ni": 0.078, "As": 0.067, "N": 0.082}, "rms_displacement_along_one_axis_at_0_K_Å": {"La": 0.033, "Ni": 0.043, "As": 0.037, "N": 0.06}, "rms_displacement_by_axis_at_298_K_Å": {"La": {"a": 0.068, "b": 0.067, "c": 0.068}, "Ni": {"a": 0.083, "b": 0.075, "c": 0.076}, "As": {"a": 0.066, "b": 0.065, "c": 0.07}, "N": {"a": 0.089, "b": 0.071, "c": 0.085}}}, "structure": {"cell": {"a": 3.702, "b": 11.374, "c": 6.919}, "sites": [["La", "4c", 0, 0.4616, 0.25], ["Ni", "8f", 0, 0.1689, 0.0533], ["As", "4c", 0, 0.7319, 0.25], ["N", "4a", 0, 0, 0]], "relaxed_in": "r²SCAN", "starting_structure": "a calculated one from the Materials Project"}, "ground_state": {"method": "r²SCAN", "program": "dft", "energy_above_hull_meV_per_atom": 0, "magnetic_order": "none"}, "notes_on_the_results": {"notes": ["The zone's boundary is listed only where a wave doubles the cell. The softest mode there has 53% of its kinetic energy on La, 25% on Ni and 20% on As, and moves the atoms mostly along b. La moves furthest."]}, "run_times": {"this_property": ["r²SCAN single point, 101 runs: from 23 s (10 atoms, 768 k-points) to 9.7 min (40 atoms, 192 k-points) on 16 vCPUs, summing to 3.8 h.", "phonopy, phonon spectrum and thermal properties from given force constants (10 atoms): 2 s on 4 vCPUs (AMD EPYC).", "phonopy, phonon density of states from given force constants (10 atoms): 2 s on 4 vCPUs (AMD EPYC).", "phonopy, phonon dispersion from given force constants (10 atoms): 1 s on 4 vCPUs (AMD EPYC).", "Together these used 61 vCPU-hours."]}}